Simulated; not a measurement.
{"formula": "Er", "space_group": "P6_3/mmc", "property": "the elastic constants, and the bulk, shear and Young's moduli", "method": {"name": "small strains, starting from the crystal as relaxed in AM05", "program": "VASP 6.6.1", "run_in": "AM05", "as_run": ["VASP strained the relaxed crystal, in AM05."], "in_general": "The cell is strained slightly along each independent direction, its atoms are relaxed, and the elastic constants are read from the stresses, in the ground state's own method and magnetic order. The moduli are Hill's means for a dense polycrystal at 0 K. They say how a perfect crystal gives at first, and nothing of when it yields or breaks. Our DFT code, VASP or ABINIT gives the forces and stresses, and our own scripts fit the constants to them. Outside our DFT code they also relax the atoms, and they correct VASP's stress for its cutoff.", "caveats": ["Our PAW files hold the 4f electrons of Er in the core, as those of a trivalent ion, so its 4f moments and levels are left out unless a method treats that shell by name."]}, "notes": ["VASP strained the relaxed crystal, in AM05."], "structure": {"cell": {"a": 3.526, "c": 5.477}, "sites": [["Er", "2c", "1/3", "2/3", 0.25]], "relaxed_in": "AM05", "starting_structure": "a measured one from the Crystallography Open Database"}, "values": {"bulk_modulus_in_GPa": 46, "shear_modulus_in_GPa": 31, "Young's_modulus_in_GPa": 76}, "notes_on_the_results": {"notes": ["Elastic constants in GPa (atoms relaxed under strains of about 2%, x along a and y in the plane of a and b): C₁₁ = 86.1, C₁₂ = 24.4, C₁₃ = 24.0, C₃₃ = 94.3, C₄₄ = 30.1.", "A polycrystal, by Hill's mean: bulk modulus 45.7 GPa, shear modulus 31.1 GPa, Young's modulus 76.1 GPa, Poisson's ratio 0.22."]}, "run_times": {"this_calculation": ["The learned potential PET-OMat, finite-difference Hessian to precondition DFT's relaxation, 4 runs (2 atoms): 1 to 12 s each on 4 vCPUs (Intel Xeon), summing to 23 s.", "VASP, AM05 relaxation in a fixed cell for the elastic constants, 4 runs (2 atoms, 7,935 k-points): from 22 s (1 step) to 5.9 min (3 steps) on 16 vCPUs, summing to 11 min.", "Together these used 3.0 vCPU-hours."]}}